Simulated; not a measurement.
{"material": "amorphous Sb₁₅Se₅₄S₃₁", "family": "selector and phase-change alloys", "design": {"base": "Se", "second": "Sb", "second_percent": 15, "third": "S", "third_percent": 31, "fourth": null, "fourth_percent": 0}, "nominal_atomic_percent": {"S": 31.0, "Sb": 15.0, "Se": 54.0}, "method": "One cell of this glass. A learned potential (a NEP) made a melt of about 100 atoms at 1400 K. The DFT code then cooled it on r²SCAN+rVV10's own forces, from 1200 to 300 K at 14 K/ps under 0.3 GPa, at Γ, with large-core PAW datasets, a cutoff of 300 eV, a smearing of 0.15 eV, steps of 7 fs and a loose convergence of the electrons. It then relaxed the atoms and the volume at 0 K, with its usual datasets. One cell's values scatter about the glass's. The load was chosen to bring six trial glasses near their measured densities when a learned potential cooled them. So fast a quench leaves more disorder than a real glass has, and the composition may really crystallise or unmix. The DFT code calculated the cells in r²SCAN+rVV10 at Γ, without spin. A cell counts as relaxed if no force is over 0.15 eV/Å. A learned potential proposes how the ions follow a strain or a field, and directions in which it slides are pinned. That can leave one cell's modulus a fifth too high. The moduli are Voigt's averages, an upper bound. Neighbours are counted within 0.4 Å of the sum of their covalent radii but not across four-membered rings, and their means are over the atoms. The mean bond length averages each kind of bond's median. The formation energy is from the elements' crystals, in the same build and at the same cutoff but on their own k-meshes, with no correction. The electrons' responses are plain r²SCAN's. ε∞ and the Born charges are by perturbation theory, on a shifted 2×2×2 mesh. The spectrum is the DFT code's, of independent electrons on a 2×2×2 mesh, with the empty bands raised by HSE06's shift. Tauc's line is fitted where α is 100,000 to 400,000 per cm. The index is at 1550 nm, from that spectrum alone. The index leaves out the defects' absorption, below the Tauc gap or under 0.25 eV in r²SCAN. From that cut up to the foot of the range of Tauc's fit, or to 0.2 eV above the cut if that is higher, ε₂ is capped by a curve of Tauc's form, (1 − cut/E)², which is scaled to meet the spectrum there, so that ε₂ falls to zero with no step. That shape is a choice. The cut, and the share of ε₂ that the cap keeps, are the whole glass's. A nearly gapless cell's index can be a fifth from the others'. In plain r²SCAN this cell's gap is 1.47 eV at Γ, but 1.40 eV on the spectrum's mesh, so a gap at Γ overstates its band gap.", "check_against_measurements": "None of these values has been checked against measurements.", "atoms_in_the_cell": {"S": 31, "Sb": 16, "Se": 55}, "density_g_per_cm3": 3.943, "youngs_modulus_gpa": null, "mean_coordination": 2.157, "mean_bond_length_angstrom": 2.391, "formation_energy_ev_per_atom": -0.008, "static_dielectric_constant": 9.354, "refractive_index": 2.599, "tauc_gap_ev": null, "bulk_modulus_gpa": null, "shear_modulus_gpa": null, "electronic_dielectric_constant": 7.016, "hse06_gap_between_levels_at_gamma_ev": 2.014, "failures": [], "structure_relaxed_by_dft": {"cubic_cell_side_angstrom": 14.531, "positions_angstrom": {"S": [[3.12, 1.125, 14.382], [11.842, 2.167, 2.845], [5.494, 8.217, 12.736], [9.723, 2.754, 13.666], [8.843, 9.031, 4.22], [8.959, 11.084, 9.1], [6.954, 13.024, 11.711], [1.218, 3.617, 9.298], [14.177, 7.072, 7.652], [6.977, 11.494, 2.726], [2.231, 12.971, 11.669], [7.956, 7.83, 5.605], [3.606, 7.437, 12.739], [5.328, 13.716, 12.791], [4.153, 3.176, 5.838], [2.989, 4.81, 0.824], [10.788, 11.57, 5.967], [4.057, 5.728, 9.006], [1.188, 2.4, 2.795], [4.848, 14.293, 2.887], [13.401, 2.082, 7.106], [9.274, 9.246, 9.927], [5.364, 5.352, 10.556], [0.857, 3.332, 13.009], [9.518, 0.926, 8.511], [8.153, 1.084, 2.646], [12.49, 6.272, 12.568], [13.916, 4.363, 9.806], [13.298, 8.106, 12.814], [4.797, 8.407, 7.326], [10.934, 14.019, 8.514]], "Sb": [[5.329, 6.113, 3.15], [4.03, 11.618, 12.65], [11.345, 4.882, 7.586], [8.693, 5.957, 12.798], [9.262, 13.214, 14.336], [0.806, 13.645, 4.81], [0.703, 1.31, 8.593], [12.645, 11.207, 0.154], [12.144, 0.081, 6.424], [5.402, 3.993, 7.828], [4.401, 3.211, 11.502], [13.171, 3.847, 4.137], [6.07, 9.687, 1.21], [13.277, 3.042, 11.792], [1.808, 0.209, 1.768], [12.445, 9.805, 5.387]], "Se": [[10.925, 8.395, 3.787], [6.431, 0.101, 1.493], [8.358, 8.333, 1.334], [8.917, 10.809, 6.872], [5.08, 11.942, 8.135], [5.283, 12.2, 3.876], [10.27, 2.542, 9.974], [1.544, 9.395, 9.533], [1.087, 11.22, 3.933], [0.275, 11.93, 11.956], [4.966, 4.168, 0.108], [8.375, 3.842, 9.766], [12.863, 2.048, 0.9], [2.913, 3.761, 2.817], [13.925, 14.489, 0.781], [5.964, 2.817, 4.559], [7.927, 11.453, 12.932], [2.678, 8.142, 6.774], [10.38, 11.547, 1.418], [7.645, 2.15, 6.079], [6.381, 6.061, 0.741], [11.642, 11.136, 12.28], [5.787, 9.291, 10.798], [0.412, 7.333, 9.721], [1.7, 1.241, 12.71], [7.595, 14.356, 5.898], [2.087, 9.085, 12.937], [7.396, 5.855, 4.761], [9.995, 4.699, 0.147], [13.761, 0.768, 10.671], [11.171, 13.424, 12.565], [2.637, 6.425, 5.136], [7.612, 2.138, 13.849], [9.146, 8.365, 13.634], [6.744, 2.034, 11.632], [8.864, 5.466, 7.969], [10.844, 4.532, 5.074], [3.377, 11.771, 0.655], [14.048, 12.915, 6.972], [1.689, 7.571, 3.302], [12.953, 8.624, 0.444], [1.87, 9.886, 0.598], [5.54, 10.312, 6.483], [9.021, 14.135, 3.982], [13.207, 5.56, 2.17], [11.992, 7.474, 7.71], [4.933, 8.637, 3.317], [13.932, 7.179, 3.71], [7.416, 8.054, 9.611], [3.088, 14.104, 5.952], [14.478, 11.072, 9.787], [4.369, 2.014, 9.182], [10.759, 6.278, 11.184], [2.88, 12.602, 7.798], [13.316, 11.336, 3.385]]}}, "notes_on_the_results": {"why_null": "Values of tauc_gap_ev that aren't known to be sound are left out. Values of youngs_modulus_gpa, bulk_modulus_gpa and shear_modulus_gpa that aren't known to be sound are left out."}, "run_times": ["melt and quench on a learned NEP in LAMMPS, and an anneal on PET-MAD-S 1.6, of which only 4 hot melts are used here, 6 runs (96 to 102 atoms): 1,268 to 1,361 s each on 4 vCPUs (AMD EPYC).", "r²SCAN+rVV10 dynamics in the DFT code, for one of a quench's four stages, 16 runs (96 to 102 atoms): 260 to 462 s each on one H100.", "r²SCAN+rVV10 relaxation, 4 runs (96 to 102 atoms): 148 to 284 s each on 8 vCPUs (AMD EPYC).", "r²SCAN optical spectrum and HSE06 levels in the DFT code, 4 runs (96 to 102 atoms): 200 to 488 s each on 16 vCPUs (Intel Xeon).", "r²SCAN+rVV10 elastic constants in the DFT code, with the ions' moves proposed by the learned potential PET-MAD-S 1.6, 4 runs (96 to 102 atoms): 234 to 353 s each on 16 vCPUs (AMD EPYC, Intel Xeon).", "r²SCAN response to a field in the DFT code, 4 runs (96 to 102 atoms): 17 to 20 s each on one H100.", "r²SCAN+rVV10 force constants in the DFT code, along moves proposed by the learned potential PET-MAD-S 1.6, 4 runs (96 to 102 atoms): 135 to 274 s each on 16 vCPUs (AMD EPYC, Intel Xeon)."]}